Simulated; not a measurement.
{"formula": "GaBO3", "space_group": "Pnma", "property": "band gap", "method": {"name": "HSE06, without phonons or spin–orbit coupling, but for the values that name the coupling", "program": "dft", "known_error": "In our tests on crystals other than halides to which it gave 4 to 6 eV, HSE06 missed 14 measured band gaps by 0.4 eV on average, nearly always too narrow, and 28 edges of absorption by as much, either way."}, "notes": ["HSE06's band edges were sought on its k-mesh, at points where the ground state's bands lie at or near their edges, and where its own levels pointed to a narrower gap. So a place that symmetry doesn't fix is usually taken from those bands, and is only rough.", "Coordinates of k are in the reciprocal axes of the conventional cell."], "structure": {"cell": {"a": 5.533, "b": 7.349, "c": 4.351}, "sites": [["Ga", "4a", 0, 0, 0], ["B", "4c", 0.1288, 0.25, 0.4978], ["O", "4c", 0.0358, 0.25, 0.2072], ["O", "8d", 0.1855, 0.0898, 0.6486]], "relaxed_in": "r²SCAN", "starting_structure": "a calculated one from the Open Quantum Materials Database"}, "values": {"band_gap_eV": 5.8, "gap_type": "indirect", "valence_top_at": "near k = (0, 0, 0.29)", "conduction_bottom_at": "Γ", "least_direct_gap_eV": 5.88, "least_direct_gap_at": "Γ", "band_gap_with_spin_orbit_eV": 5.8}, "ground_state": {"method": "r²SCAN", "program": "dft", "energy_above_hull_meV_per_atom": 54, "band_gap_eV": 4.52, "magnetic_order": "none"}, "notes_on_the_results": {"notes": ["Spin–orbit coupling doesn't change the gap in r²SCAN on this structure, and so is taken not to change HSE06's.", "The remaining notes are on the crystal's structure and ground state.", "The crystal lies 54 meV per atom above another structure of this formula, a measured one (COD 1520321) in space group R-3c."]}, "run_times": {"this_property": ["HSE06 single point with band energies (20 atoms, 32 k-points, bands at 2 k-points): 16 s on 16 vCPUs (AMD EPYC).", "r²SCAN+SOC single point with band energies (20 atoms, 48 k-points, with a search for the band edges over many further k-points): 10 s on 16 vCPUs (AMD EPYC).", "Together these used 6.9 vCPU-minutes.", "Of these, the runs added for a study of the band edges with spin–orbit coupling (methods run: r²SCAN+SOC) used 2.7 vCPU-minutes.", "A calculation may also rest on runs that weren't added for it."]}}